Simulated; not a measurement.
{"title": "Later ligand exchange, on hydroxylated monoclinic HfO₂(-111), with 2.3 terminal OH and 2.3 bridging OH per nm²: first SiH₂(NEt₂)₂ binds at O–H and loses NEt₂ as HNEt₂; and in this step the grafted group loses NEt₂ as HNEt₂ to another O–H", "sort": "later ligand exchange", "process": "Steps of this sort occur in a precursor's half-cycle of atomic layer deposition. These molecules and this surface are one of many combinations that were calculated for comparison, and need not be a working process.", "equation": "O–H* + O–SiH₂(NEt₂)* → (O)₂SiH₂* + HNEt₂", "notation": "A star marks what is bound to the surface. The atoms before a grafted atom count the surface's hydrogens that its ligands have taken, and it may be bonded to more. NEt₂ is diethylamido.", "surface": "hydroxylated monoclinic HfO₂(-111), with 2.3 terminal OH and 2.3 bridging OH per nm², carrying the product of O–H* + SiH₂(NEt₂)₂ → O–SiH₂(NEt₂)* + HNEt₂. Its Si atom is bonded to one O of the face's own", "molecules": ["SiH₂(NEt₂)₂, bis(diethylamino)silane (BDEAS)", "HNEt₂, diethylamine"], "series": [{"series": "on several surfaces: first SiH₂(NEt₂)₂ binds at X–H and loses NEt₂ as HNEt₂; and in this step the grafted group loses NEt₂ as HNEt₂ to another X–H", "what_changes": "the surface", "here": "hydroxylated monoclinic HfO₂(-111), with 2.3 terminal OH and 2.3 bridging OH per nm²"}, {"series": "on hydroxylated monoclinic HfO₂(-111), with 2.3 terminal OH and 2.3 bridging OH per nm²: first SiH₂L₂ binds at O–H and loses L as HL; and in this step the grafted group loses L as HL to another O–H", "what_changes": "the ligand L", "here": "NEt₂"}, {"series": "on hydroxylated monoclinic HfO₂(-111), with 2.3 terminal OH and 2.3 bridging OH per nm²: SiH₂(NEt₂)₂ loses one NEt₂ after another, the first as it arrives from the gas", "what_changes": "the number of ligands already lost", "here": 1}], "method": {"slab": "The slab was cut from the bulk crystal, with 3 trilayers, of which the lowest is held. Water was split on it, at places that were sought with the learned potential PET-MAD and ranked in r²SCAN+rVV10. Its back has the same ending, which is held too. The cell has r²SCAN+rVV10's own lattice constants. A terminal OH can lean over to bridge two Hf at almost no change of energy, so an adsorbate can move it. On the like face of ZrO₂ every OH is bridging. For this record DFT relaxed all but the 45 held atoms of the slab's 143 (Hf₃₆SiC₄H₂₃NO₇₈), in a periodic cell of 11.87 by 12.09 Å at 114° (1.31 nm²) that is 27.5 Å high. Any DFT that went into making the slab beforehand, as for its lattice constants, was done in our DFT code, another plane-wave PAW code.", "dft": "Plane-wave PAW DFT in VASP 6.6.1, with a cutoff of 500 eV, the Γ point alone, Gaussian smearing of 0.01 eV and a dipole correction. Each gas is one molecule in a box, at the same cutoff. The PAW datasets are VASP's C_GW_new, H_GW, Hf_sv_GW, N_GW_new, O_GW_new and Si, whose projectors are applied in real space on slabs. Structures were converged on r²SCAN+rVV10's own forces, to 0.03 eV/Å unless a doubt says otherwise, by our optimiser, in which a learned potential only chooses the next point. Each energy is then a single point from a fresh start, with its total moment held at a whole number. Where a closed shell on a slab had orbitals that polarise easily, or a narrow gap, a start with opposed moments was tried too, and a triplet if that won, if the gap was narrow or, in r²SCAN+rVV10, if one atom had filled and empty levels close together. A molecule with a small gap was tried at other total moments. Other methods began from r²SCAN+rVV10's moments, and on a slab kept an open shell's total. The lowest state is given, and that search can miss a lower one. The values in HSE06-D3(BJ), rev-vdW-DF2 and RPBE are such single points on r²SCAN+rVV10's structures, and not those methods' own minima or saddles. RPBE has no dispersion term, so can put a state that dispersion binds, as it does a large adsorbed molecule, far too high. Short launches in RPBE start each run, seed its spins, and print the charges of r²SCAN+rVV10's orbitals, which they then hold still. Their energies and forces, of which VASP can warn, aren't used.", "search": "Paths were searched with the potential PET-MAD (PET-MAD-S 1.6, learned from r²SCAN without spin), with D3(BJ) added. From 5 choices of reacting atoms it relaxed 288 poses with the bonds half made, tried to climb from 33 of them to saddles, and drove the bonds from 20 other starts, and found 22 paths, repeats included. The choices were of these sorts: at an OH bonded to two Hf, with that group's own hydrogen; at an O atom bonded to three Hf, with the proton of a neighbour, an OH bonded to two Hf. A second learned potential made 192 further searches for saddles. 6 of the lowest paths were then tried in DFT. The record gives one that runs downhill from the gas if there is one, and otherwise the lowest, preferring those without side reactions. Each saddle has a negative curvature in DFT, and was followed down on both sides. A lower path, or another reaction altogether, may exist.", "zero_point_terms": "They are harmonic, from the vibrations of 18 atoms at and around the reacting bonds, with all the others held. Each is for r²SCAN+rVV10's own states, and needn't suit a method whose value is between others. None is given for a value whose free molecule isn't wholly among those atoms. DFT's are from central differences of 0.03 Å, which soften the turning of an X–H, so that a free H₂'s or HF's reads up to about 200i cm⁻¹. "}, "known_errors": ["This sort of step missed our check against measurements. Against 4 measured apparent activation energies, of silanes with silica's OH and of water with Al–CH₃, with zero-point terms added, r²SCAN+rVV10 was off by 0.27 eV on average (31% of their mean size), and too low in 2. On the same structures the error was 0.26 eV (30%) in HSE06-D3(BJ), 0.28 eV (33%) in rev-vdW-DF2, 0.48 eV (56%) in RPBE. Of 5 differences over 0.3 eV between those cases, r²SCAN+rVV10 had the right sign in 3, and was off by 0.45 eV (55%) on average. One reference was measured in supercritical CO₂, and one is our slope through two measured rates. No barrier of a metal precursor, or on a nitride, was checked. As a rough test of energies, one molecule's ligand exchanges in r²SCAN+rVV10 released this share of a whole cycle's measured heat, which includes the film's condensation: 72% for Al₂O₃. These checks, and any counts of repeated searches, are from calculations in our DFT code, another code. On our DFT code's structures for 81 cases, VASP's barriers and energies differed from that code's by a mean 0.016 eV in r²SCAN+rVV10 (1.4% of their mean size), by 0.009 eV or less in HSE06-D3(BJ) and RPBE (under 1%), and by 0.031 eV in rev-vdW-DF2 (3%). In the 38 quickest of 64 cases that were repeated whole, r²SCAN+rVV10's values differed by a median 0.013 eV (1%). But three of those searches ended with another path or site, and had values up to fourfold, or 1.5 eV, apart.", "In 97 random steps of this kind, searched with one potential, a second search with twice the tries found a path more than 0.1 eV lower, or one with no barrier, in 16, where barriers averaged 0.9 eV. Three slower ones hadn't ended, and neither search can find a mechanism that wasn't among its routes.", "In our DFT code, a finer k-mesh moved barriers and reaction energies by under 0.01 eV on average (under 1%), and by 0.17 eV at most.", "Energies are electronic ones, extrapolated to no smearing, with no zero-point, thermal or entropy terms and no spin–orbit coupling. They hold for this slab and coverage, and the slab's size wasn't varied for this case."], "doubts": ["Some of these results are doubtful; see the notes after them."], "reacting_bonds": {"site_and_mechanism": "at an O atom bonded to three Hf, with the proton of a neighbour, an OH bonded to two Hf", "bonds_to_form": ["H119–N131", "Si126–O109"], "bonds_to_break": ["O116–H119"], "bonds_free_to_break_or_stay": ["Hf107–N131", "Si126–N131"]}, "outcome": "One saddle was found on the path. The path's largest rise is from the surface before the step to the products apart.", "values": [{"quantity": "barrier", "definition": "The energy of the saddle less that of the surface before the step. The path itself starts 0.36 eV above the latter, and no barrier between those two was calculated.", "eV": {"r²SCAN+rVV10": 0.72, "HSE06-D3(BJ)": 0.75, "rev-vdW-DF2": 0.68, "RPBE": 0.61}, "agreement": "The slab's 3 methods with dispersion span 0.07 eV, or 10% of r²SCAN+rVV10's value.", "zero_point_term_to_add_eV": {"r²SCAN+rVV10": -0.11}}, {"quantity": "reverse barrier", "definition": "The energy of the saddle less that of the path's end.", "eV": {"r²SCAN+rVV10": 0.22, "HSE06-D3(BJ)": 0.25, "rev-vdW-DF2": 0.23, "RPBE": 0.35}, "agreement": "The slab's 3 methods with dispersion span 0.03 eV, or 14% of r²SCAN+rVV10's value.", "zero_point_term_to_add_eV": {"r²SCAN+rVV10": -0.16}}, {"quantity": "largest rise", "definition": "Each method's own largest rise from one state to a later one, between the reactants and the products, among the states that it calculated. In r²SCAN+rVV10 it's from the surface before the step to the products apart.", "eV": {"r²SCAN+rVV10": 1.29, "HSE06-D3(BJ)": 1.3, "rev-vdW-DF2": 1.15, "RPBE": 0.61}, "agreement": "The slab's 3 methods with dispersion span 0.15 eV, or 12% of r²SCAN+rVV10's value."}, {"quantity": "reaction energy", "definition": "The energy of the products apart less that of the surface before the step. It's negative where the step releases energy. The surface after was relaxed from this path's end, and may not be in its lowest form.", "eV": {"r²SCAN+rVV10": 1.29, "HSE06-D3(BJ)": 1.3, "rev-vdW-DF2": 1.15, "RPBE": -0.19}, "agreement": "The slab's 3 methods with dispersion agree on the sign, and span 0.15 eV, or 12% of r²SCAN+rVV10's value. RPBE, without dispersion, has the opposite sign to r²SCAN+rVV10."}, {"quantity": "reaction energy to the lowest product found", "definition": "The same equation's energy, to the lowest product of a separate search over sites and conformers, which a learned potential proposed and DFT relaxed. No path to that product was calculated. This case's series take this value. Its route or site, before it relaxed: at an OH bonded to two Hf, with that group's own hydrogen. In it Hf107 is bonded to O83, O96, O116, O85, O109 and O114; O115 is bonded to Si126, Hf92 and Hf108; Si126 is bonded to H127, H128, O121 and O115.", "eV": {"r²SCAN+rVV10": 0.67, "HSE06-D3(BJ)": 0.7, "rev-vdW-DF2": 0.55, "RPBE": -0.79}, "agreement": "The slab's 3 methods with dispersion agree on the sign, and span 0.15 eV, or 22% of r²SCAN+rVV10's value. RPBE, without dispersion, has the opposite sign to r²SCAN+rVV10."}, {"quantity": "reaction energy before anything leaves", "definition": "The energy of the path's end less that of the surface before the step.", "eV": {"r²SCAN+rVV10": 0.51, "HSE06-D3(BJ)": 0.5, "rev-vdW-DF2": 0.45, "RPBE": 0.25}, "agreement": "The slab's 3 methods with dispersion agree on the sign, and span 0.06 eV, or 12% of r²SCAN+rVV10's value. RPBE, without dispersion, has the same sign as r²SCAN+rVV10.", "zero_point_term_to_add_eV": {"r²SCAN+rVV10": 0.04}}, {"quantity": "desorption energy of what leaves", "definition": "The energy of the products apart less that of the path's end. It includes the surface's relaxation afterwards, and no barrier to it was searched for.", "eV": {"r²SCAN+rVV10": 0.78, "HSE06-D3(BJ)": 0.8, "rev-vdW-DF2": 0.7, "RPBE": -0.45}, "agreement": "The slab's 3 methods with dispersion agree on the sign, and span 0.10 eV, or 13% of r²SCAN+rVV10's value. RPBE, without dispersion, has the opposite sign to r²SCAN+rVV10."}], "rate_constants": {"about": "log₁₀ of rates in s⁻¹ over one saddle at one site, by harmonic transition-state theory. Each takes its method's energies, and r²SCAN+rVV10's quantum vibrations of the atoms that the zero-point terms cover, with those under 50 cm⁻¹ raised to that. The spread is that of the methods with dispersion. It isn't the whole error, since tunnelling, other paths, anharmonic motion and the other atoms' entropy are left out. None is given where a barrier is too low for the theory, or from a molecule that the method binds by under 3kT. They haven't been checked against measurements, and aren't rates of growth or etching.", "tables": [{"of": "From the surface before the step over the saddle. The products lie above this saddle, so the whole step can be far slower.", "rates": [{"celsius": 100, "log10_per_second": {"r²SCAN+rVV10": 4.5, "HSE06-D3(BJ)": 4.1, "rev-vdW-DF2": 5.1, "RPBE": 6.1}, "spread_in_decades": 1.0}, {"celsius": 200, "log10_per_second": {"r²SCAN+rVV10": 6.3, "HSE06-D3(BJ)": 6.0, "rev-vdW-DF2": 6.8, "RPBE": 7.5}, "spread_in_decades": 0.8}, {"celsius": 300, "log10_per_second": {"r²SCAN+rVV10": 7.5, "HSE06-D3(BJ)": 7.2, "rev-vdW-DF2": 7.8, "RPBE": 8.5}, "spread_in_decades": 0.6}, {"celsius": 400, "log10_per_second": {"r²SCAN+rVV10": 8.3, "HSE06-D3(BJ)": 8.1, "rev-vdW-DF2": 8.6, "RPBE": 9.1}, "spread_in_decades": 0.5}]}, {"of": "Backwards from the path's end over the saddle. The molecule can desorb instead, so this doesn't rank gases by how readily they react.", "rates": [{"celsius": 100, "log10_per_second": {"r²SCAN+rVV10": 11.9, "HSE06-D3(BJ)": 11.5, "rev-vdW-DF2": 11.7, "RPBE": null}, "spread_in_decades": 0.4}, {"celsius": 200, "log10_per_second": {"r²SCAN+rVV10": null, "HSE06-D3(BJ)": 11.8, "rev-vdW-DF2": 12.0, "RPBE": null}}, {"celsius": 300, "log10_per_second": {"r²SCAN+rVV10": null, "HSE06-D3(BJ)": 12.1, "rev-vdW-DF2": null, "RPBE": null}}, {"celsius": 400, "log10_per_second": {"r²SCAN+rVV10": null, "HSE06-D3(BJ)": 12.2, "rev-vdW-DF2": null, "RPBE": null}}]}]}, "notes": ["HSE06-D3(BJ)'s exact exchange is on VASP's coarser grid (PRECFOCK = Fast). "], "states": {"about": "All of these are r²SCAN+rVV10's, unless a key names another method. An atom's number is its place in the cell, and a bonded neighbour is any atom within about 1.3 times the sum of the covalent radii, which at a saddle can be a mere contact. Energies count from the surface before the step, with any arriving gas far away. An imaginary wavenumber is from DFT's curvature along a direction that the optimiser's model gave, so its size is roughly a lower limit. Stiff vibrations are the harmonic ones above 1300 cm⁻¹, of the atoms around the reacting bonds alone. A slab's gap and edges are those of the whole thin slab at its k-points, surface states and underside included, so they aren't the material's own. Where a molecule has no bound empty level, its LUMO is a state of its box. The dipole is the whole cell's, and is positive where its positive end is on top. Bader's charges are from VASP's smooth valence density, in basins that critic2 found, and in tests lay up to 0.23 e from those of our DFT code (about 6% of Si's, and 10% of H's). ", "in_order": [{"state": "the surface before the step", "is": "a minimum", "energy_eV": 0.0, "lengths_Å": {"H119–N131": 3.45, "Si126–O109": 2.55, "O116–H119": 1.0, "Hf107–N131": 2.61, "Si126–N131": 1.8}, "bonded_neighbours_Å": {"Hf107": "O96 2.07, O83 2.09, O116 2.14, O109 2.15, O85 2.16, O114 2.21, N131 2.61", "O109": "Hf100 2.11, Hf107 2.15, Hf97 2.17", "O116": "H119 1.00, Hf91 2.13, Hf107 2.14", "H119": "O116 1.00", "Si126": "H128 1.49, H127 1.50, O121 1.62, N131 1.80", "N131": "C130 1.50, C132 1.51, Si126 1.80, Hf107 2.61"}, "bader_charges_e": {"Hf107": 2.66, "O109": -1.34, "O116": -1.35, "H119": 0.68, "Si126": 2.9, "N131": -1.47}, "gap_eV": {"r²SCAN+rVV10": 4.68, "HSE06-D3(BJ)": 5.72}, "band_edges_from_the_vacuum_eV": {"r²SCAN+rVV10": {"highest_filled": -6.51, "lowest_empty": -1.82}, "HSE06-D3(BJ)": {"highest_filled": -7.19, "lowest_empty": -1.47}}, "dipole_e_Å": 0.26}, {"state": "the path's start", "is": "a minimum", "energy_eV": 0.36, "lengths_Å": {"H119–N131": 2.54, "Si126–O109": 2.74, "O116–H119": 0.97, "Hf107–N131": 3.6, "Si126–N131": 1.72}, "other_bonds_since_the_reactants": "Hf106–O122 formed"}, {"state": "the saddle", "is": "a saddle", "energy_eV": 0.72, "lengths_Å": {"H119–N131": 1.37, "Si126–O109": 1.93, "O116–H119": 1.17, "Hf107–N131": 3.27, "Si126–N131": 1.85}, "angles_deg": {"O116–H119–N131": 164, "Hf107–N131–H119": 46, "Si126–N131–H119": 109, "N131–Si126–O109": 87}, "imaginary_wavenumber_per_cm": 688, "bonded_neighbours_Å": {"Hf107": "O83 1.97, O96 2.08, O116 2.08, O85 2.16, O114 2.20, O109 2.21", "O109": "Si126 1.93, Hf107 2.21, Hf97 2.23, Hf100 2.35", "O116": "H119 1.17, Hf107 2.08, Hf91 2.09", "H119": "O116 1.17", "Si126": "H128 1.51, H127 1.53, O121 1.65, O109 1.93, N131 1.85", "N131": "C132 1.48, C130 1.48, Si126 1.85"}, "bader_charges_e": {"Hf107": 2.62, "O109": -1.45, "O116": -1.29, "H119": 0.58, "Si126": 2.96, "N131": -1.41}, "gap_eV": {"r²SCAN+rVV10": 4.29, "HSE06-D3(BJ)": 5.26}, "dipole_e_Å": 0.32, "other_bonds_since_the_reactants": "Hf100–H127 and Hf106–O122 formed"}, {"state": "the path's end", "is": "a minimum", "energy_eV": 0.51, "lengths_Å": {"H119–N131": 1.06, "Si126–O109": 1.82, "O116–H119": 1.7, "Hf107–N131": 3.38, "Si126–N131": 1.94}, "bonded_neighbours_Å": {"Hf107": "O83 1.97, O116 2.02, O96 2.08, O109 2.19, O85 2.21, O114 2.22", "O109": "Si126 1.82, Hf107 2.19, Hf97 2.23, Hf100 2.59", "O116": "Hf91 2.01, Hf107 2.02", "H119": "N131 1.06", "Si126": "H128 1.51, H127 1.53, O121 1.65, O109 1.82, N131 1.94", "N131": "H119 1.06, C130 1.49, C132 1.49, Si126 1.94"}, "bader_charges_e": {"Hf107": 2.61, "O109": -1.48, "O116": -1.25, "H119": 0.53, "Si126": 2.96, "N131": -1.37}, "gap_eV": {"r²SCAN+rVV10": 4.64, "HSE06-D3(BJ)": 5.67}, "dipole_e_Å": 0.59, "other_bonds_since_the_reactants": "Hf100–H127 and Hf106–O122 formed, and Hf100–O109 parted"}, {"state": "the surface after the step", "is": "a minimum", "lengths_Å": {"Si126–O109": 1.67}, "stiff_vibrations_per_cm": [2173, 2204], "bonded_neighbours_Å": {"Hf107": "O116 1.97, O83 1.98, O96 2.05, O114 2.22, O85 2.26, O109 2.35", "O109": "Si126 1.67, Hf100 2.30, Hf107 2.35, Hf97 2.43", "O116": "Hf107 1.97, Hf91 1.98", "Si126": "H127 1.48, H128 1.49, O121 1.61, O109 1.67, Hf97 2.93"}, "bader_charges_e": {"Hf107": 2.6, "O109": -1.54, "O116": -1.21, "Si126": 2.91}, "gap_eV": {"r²SCAN+rVV10": 4.62, "HSE06-D3(BJ)": 5.7}, "band_edges_from_the_vacuum_eV": {"r²SCAN+rVV10": {"highest_filled": -6.86, "lowest_empty": -2.24}, "HSE06-D3(BJ)": {"highest_filled": -7.56, "lowest_empty": -1.87}}, "dipole_e_Å": 0.04, "other_bonds_since_the_reactants": "Hf106–O122 formed"}, {"state": "the leaving gas", "is": "a molecule of C₄H₁₁N", "lengths_Å": {"H119–N131": 1.02}, "bonded_neighbours_Å": {"H119": "N131 1.02", "N131": "H119 1.02, C132 1.46, C130 1.46"}, "bader_charges_e": {"H119": 0.4, "N131": -1.16}, "homo_lumo_gap_eV": {"r²SCAN+rVV10": 5.1, "HSE06-D3(BJ)": 5.56}}]}, "structures": {"about": "Positions in Å of the reacting groups and the atoms that hold them, with the vacuum along +z. The slab is periodic in its plane, so two bonded atoms may be printed a cell apart. The minima and saddles are r²SCAN+rVV10's.", "the path's start": "O83 0.47 10.10 13.56; O85 -2.40 10.94 13.91; Hf91 2.15 9.05 14.49; O96 0.80 12.50 15.16; Hf97 -3.57 9.30 14.78; Hf100 -1.11 6.89 14.82; Hf107 -0.58 10.90 15.04; O109 -1.48 8.99 15.24; O114 -1.67 12.75 15.51; O116 1.01 9.94 16.12; H119 0.65 9.25 16.70; O121 -3.58 8.63 16.75; Si126 -2.36 8.17 17.70; H127 -1.45 7.14 17.05; H128 -2.89 7.40 18.87; C129 0.30 7.94 19.34; C130 -0.42 9.28 19.37; N131 -1.35 9.45 18.25; C132 -1.63 10.82 17.90; C133 -2.34 11.66 18.95; H134 -0.39 7.10 19.43; H135 0.86 7.80 18.40; H136 1.01 7.88 20.17; H137 -0.93 9.39 20.34; H138 0.32 10.09 19.32; H139 -0.68 11.34 17.63; H140 -2.28 10.82 17.01; H141 -1.74 11.75 19.86; H142 -3.29 11.20 19.22; H143 -2.54 12.66 18.56", "the saddle": "O83 0.42 10.05 13.56; O85 -2.38 10.89 13.93; Hf91 2.10 9.08 14.56; O96 0.79 12.54 15.14; Hf97 -3.60 9.33 14.81; Hf100 -1.08 6.83 14.81; Hf107 -0.52 10.94 15.04; O109 -1.51 9.02 15.52; O114 -1.67 12.75 15.52; O116 0.99 9.97 16.09; H119 0.34 9.58 16.98; O121 -3.52 8.76 16.78; Si126 -1.99 8.38 17.28; H127 -1.28 7.09 16.88; H128 -2.37 7.81 18.63; C129 0.91 7.70 18.81; C130 0.05 8.90 19.14; N131 -0.62 9.43 17.94; C132 -1.07 10.83 18.14; C133 -2.06 11.05 19.28; H134 0.32 6.85 18.45; H135 1.65 7.94 18.04; H136 1.45 7.37 19.71; H137 -0.69 8.64 19.91; H138 0.67 9.71 19.55; H139 -0.18 11.46 18.28; H140 -1.57 11.19 17.23; H141 -1.62 10.81 20.24; H142 -2.96 10.43 19.14; H143 -2.37 12.09 19.29", "the path's end": "O83 0.38 10.01 13.56; O85 -2.38 10.89 13.92; Hf91 2.07 9.11 14.60; O96 0.79 12.56 15.14; Hf97 -3.63 9.34 14.79; Hf100 -1.07 6.77 14.81; Hf107 -0.49 10.93 15.07; O109 -1.59 9.15 15.69; O114 -1.67 12.75 15.55; O116 1.01 10.01 16.05; H119 0.05 9.55 17.37; O121 -3.66 8.66 16.75; Si126 -2.11 8.40 17.26; H127 -1.35 7.12 16.90; H128 -2.47 7.88 18.63; C129 0.80 7.68 18.90; C130 -0.09 8.84 19.29; N131 -0.72 9.46 18.09; C132 -1.19 10.85 18.37; C133 -2.34 10.92 19.35; H134 0.23 6.85 18.48; H135 1.55 7.99 18.17; H136 1.32 7.30 19.79; H137 -0.89 8.52 19.97; H138 0.49 9.62 19.80; H139 -0.33 11.43 18.71; H140 -1.52 11.30 17.42; H141 -2.07 10.53 20.33; H142 -3.22 10.37 18.99; H143 -2.64 11.97 19.47"}, "notes_on_the_results": {"doubts": ["By the path's start, Hf106–O122 formed too. The equation doesn't show that, and the energies include it.", "This path's product lies 0.6 eV above the lowest that was found in r²SCAN+rVV10, so the rise to it is this path's alone, and the step's may be far lower."]}, "run_times": ["search for the lowest product with the learned potential PET-MAD and D3(BJ), 2 runs (143 to 159 atoms): 581 to 1,012 s each on 16 vCPUs (AMD EPYC).", "first guesses at the step's saddles with the learned potential PET-MAD and D3(BJ), 2 runs (143 to 159 atoms): 726 to 892 s each on 16 vCPUs (AMD EPYC).", "relaxations with a learned potential, and not DFT, 2 runs (127 to 143 atoms): 33 to 49 s each on one shared H100.", "checks of the proposed structures with the learned potential PET-MAD and D3(BJ), 3 runs (143 to 159 atoms): 85 to 215 s each on 8 vCPUs (AMD EPYC).", "r²SCAN+rVV10 relaxation in VASP, with the learned potential PET-MAD choosing the steps (126 atoms): 1,140 s on 16 vCPUs (Intel Xeon).", "r²SCAN+rVV10 single point in VASP, after a rough start in RPBE, 13 runs (126 to 143 atoms): 304 to 1,037 s each on 32 vCPUs (AMD EPYC, Intel Xeon).", "r²SCAN+rVV10 relaxation of a molecule in VASP, with the learned potential PET-MAD choosing the steps, 4 runs (16 to 33 atoms): 271 to 4,027 s each on 8 vCPUs (AMD EPYC).", "r²SCAN+rVV10 single point of a molecule in VASP, after a rough start in RPBE, 3 runs (16 to 33 atoms): 132 to 244 s each on 8 vCPUs (AMD EPYC, Intel Xeon).", "r²SCAN+rVV10 relaxation in VASP, with the learned potential PET-MAD choosing the steps, 9 runs (127 to 143 atoms): 589 to 1,358 s each on 32 vCPUs (AMD EPYC, Intel Xeon).", "search for the step's paths with the learned potential PET-MAD and D3(BJ) (143 atoms): 9,640 s on 16 vCPUs (AMD EPYC).", "searches for saddles and their ends with a learned potential, and not DFT, 3 runs (143 atoms): 16 to 614 s each on one shared H100.", "turning groups about their bonds, with no energies: 4 s on 4 vCPUs (AMD EPYC).", "r²SCAN+rVV10 search for saddles and their ends in VASP, with the learned potential PET-MAD choosing the steps, 2 runs (143 atoms): 4,099 to 6,802 s each on 32 vCPUs (AMD EPYC, Intel Xeon).", "rev-vdW-DF2 single point in VASP, after a rough start in RPBE, 5 runs (127 to 143 atoms): 362 to 783 s each on 16 vCPUs (AMD EPYC, Intel Xeon).", "RPBE single point in VASP, after a rough start in RPBE, 5 runs (127 to 143 atoms): 312 to 523 s each on 16 vCPUs (AMD EPYC).", "HSE06-D3(BJ) single point in VASP, after a rough start in RPBE, 5 runs (127 to 143 atoms): 1,521 to 2,132 s each on 32 vCPUs (AMD EPYC, Intel Xeon).", "rev-vdW-DF2 single point of a molecule in VASP, after a rough start in RPBE (16 atoms): 81 s on 8 vCPUs (AMD EPYC).", "RPBE single point of a molecule in VASP, after a rough start in RPBE (16 atoms): 43 s on 8 vCPUs (AMD EPYC).", "HSE06-D3(BJ) single point of a molecule in VASP, after a rough start in RPBE (16 atoms): 54 s on 8 vCPUs (AMD EPYC).", "r²SCAN+rVV10 force constants by finite differences in VASP, 4 runs (127 to 143 atoms): 7,964 to 20,545 s each on 32 vCPUs (AMD EPYC, Intel Xeon).", "r²SCAN+rVV10 force constants by finite differences in VASP (16 atoms): 4,856 s on 8 vCPUs (AMD EPYC)."]}